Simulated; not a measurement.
{"material": "amorphous Si₆₈P₂₀K₁₂ oxide", "family": "silicate glasses and oxynitrides", "design": {"base": "Si", "second": "P", "second_percent": 20, "third": "K", "third_percent": 12, "fourth": null, "fourth_percent": 0, "nitrogen": 0}, "nominal_atomic_percent": {"K": 4.11, "O": 65.75, "P": 6.85, "Si": 23.29}, "method": "One cell of this glass, which learned potentials quenched from the melt and DFT then relaxed. One cell's values scatter about the glass's. Springs kept the hot anions from pairing. So fast a quench leaves more disorder than a real glass has, and the composition may really crystallise or unmix. VASP then calculated the cells in r²SCAN+rVV10 at one k-point, without spin. A learned potential proposes how the ions follow a strain or a field, and directions in which it slides are pinned. That can leave one cell's modulus a fifth too high. The moduli are Voigt's averages, an upper bound. Neighbours are counted within 1.32 times the cation's usual distance to its three nearest anions, and their means are over the cations. The mean bond length averages each kind of bond's median. The formation energy is from the elements' crystals and molecules, with no correction. The electrons' responses are plain r²SCAN's. The spectrum is of independent electrons on a finer mesh, with the empty bands raised by HSE06's shift. Tauc's line is fitted where α is 30,000 to 200,000 per cm, and no gap is given where it ends well below the cells' lowest transitions. The index is at 633 nm, from ε∞ in a finite field, with that spectrum's dispersion.", "check_against_measurements": {"summary": "Against measurements on dense films and bulk glasses of oxides and oxynitrides, this method's mean error, and its root-mean-square error in a change, were: density 1% low and 5% (45 cases); Young's modulus 18% low and 21% (29 cases); index 1% high and 3% (34 cases); dielectric constant κ 3% low and 37% (76 cases); Tauc gap 13% low and 23% (31 cases, and 1 with no value). Over amorphous materials of all sorts, they were 1% high and 2% for 50 bond lengths, and 1% high and 13% for 53 coordination numbers. No formation energy or thermal conductivity was compared.", "properties": {"density": {"bar": "met", "least_change_taken_as_resolved": "12%"}, "Young's modulus": {"bar": "missed, with an error in a change of 21% (23% among films), against a bar of 11% and 64% for predicting no change", "least_change_taken_as_resolved": "26%"}, "refractive index": {"bar": "missed, with an error in a change of 4.1% among films, against a bar of 3.5% and 19% for predicting no change", "least_change_taken_as_resolved": "7%"}, "dielectric constant κ": {"bar": "missed, with an error in a change of 37% (45% among films), against a bar of 15% and 90% for predicting no change", "least_change_taken_as_resolved": "57%"}, "Tauc gap": {"bar": "missed, with an error in a change of 23%, against a bar of 9% and 39% for predicting no change", "least_change_taken_as_resolved": "26%"}, "mean bond length": {"bar": "missed, with an error in a change of 2.7% among films, against a bar of 2% and 22% for predicting no change", "least_change_taken_as_resolved": "4%"}, "mean coordination number": {"bar": "missed, with an error in a change of 13% (15% among films), against a bar of 10% and 69% for predicting no change", "least_change_taken_as_resolved": "17%"}}}, "atoms_in_the_cell": {"K": 5, "O": 66, "P": 7, "Si": 23}, "density_g_per_cm3": 2.381, "youngs_modulus_gpa": 49.644, "mean_coordination": 4.457, "mean_bond_length_angstrom": 1.92, "formation_energy_ev_per_atom": -2.758, "bulk_modulus_gpa": 30.528, "shear_modulus_gpa": 20.197, "failures": [], "structure_from_the_learned_potential": {"cubic_cell_side_angstrom": 11.406, "positions_angstrom": {"K": [[8.728, 0.76, 7.559], [11.365, 3.117, 6.69], [0.981, 5.044, 9.726], [9.618, 8.483, 10.186], [9.14, 10.193, 2.755]], "O": [[1.159, 2.457, 2.12], [7.368, 6.113, 6.263], [11.357, 10.344, 5.114], [0.423, 5.708, 7.248], [8.134, 6.685, 0.657], [5.205, 2.211, 10.672], [8.373, 4.313, 7.668], [4.647, 0.071, 4.96], [4.184, 5.323, 5.134], [1.328, 0.439, 0.753], [8.523, 8.07, 5.204], [6.506, 5.678, 2.479], [11.15, 4.346, 3.313], [5.826, 4.639, 7.649], [5.126, 7.713, 8.058], [10.252, 3.086, 9.034], [4.741, 8.16, 11.328], [7.069, 6.935, 9.714], [10.416, 5.863, 5.24], [4.888, 9.19, 2.246], [1.062, 9.203, 2.937], [5.514, 10.55, 0.204], [3.223, 0.609, 10.29], [1.049, 9.861, 7.547], [4.396, 2.687, 5.552], [3.324, 7.548, 6.166], [3.188, 10.079, 0.725], [2.533, 10.068, 4.918], [1.811, 7.436, 1.354], [7.636, 2.86, 3.259], [9.793, 9.913, 7.287], [10.605, 0.804, 2.06], [7.321, 8.098, 2.695], [5.273, 7.778, 4.415], [2.746, 3.272, 10.191], [5.861, 0.992, 2.787], [2.22, 3.755, 4.209], [10.844, 8.423, 1.188], [6.594, 10.156, 3.977], [7.084, 1.11, 5.123], [0.006, 7.985, 6.086], [9.529, 6.87, 7.276], [9.064, 6.026, 2.998], [1.39, 10.095, 10.179], [7.066, 0.362, 10.164], [1.834, 4.952, 1.934], [2.963, 6.878, 3.549], [9.379, 2.359, 5.371], [7.552, 8.277, 7.543], [6.225, 5.01, 11.369], [8.687, 4.976, 10.217], [4.261, 1.983, 8.314], [5.34, 3.458, 1.949], [4.124, 9.918, 6.992], [7.095, 3.759, 5.611], [6.518, 9.516, 9.518], [2.601, 3.567, 6.779], [7.627, 2.709, 9.578], [2.813, 8.405, 8.721], [4.136, 5.842, 1.389], [7.273, 2.06, 0.789], [0.126, 6.947, 3.132], [1.376, 0.324, 3.271], [2.763, 0.823, 6.534], [0.31, 7.827, 9.232], [7.942, 9.864, 0.212]], "P": [[6.853, 10.371, 10.777], [10.926, 6.605, 6.536], [8.249, 7.405, 6.473], [0.537, 8.027, 2.071], [4.56, 9.365, 0.725], [0.649, 0.984, 2.032], [7.068, 4.632, 6.886]], "Si": [[11.143, 9.598, 6.606], [3.37, 3.953, 5.351], [6.04, 0.271, 4.233], [3.488, 10.919, 5.907], [6.025, 8.77, 3.38], [6.488, 8.061, 8.766], [5.498, 4.975, 1.415], [3.792, 8.4, 7.474], [1.24, 3.852, 2.933], [6.528, 2.357, 2.201], [2.282, 11.036, 11.099], [3.758, 2.144, 9.9], [10.497, 5.785, 3.636], [7.495, 5.853, 10.823], [1.191, 10.334, 4.104], [6.759, 1.931, 10.664], [3.558, 2.206, 6.916], [2.753, 6.262, 2.068], [7.94, 2.525, 4.841], [1.301, 8.987, 8.944], [3.956, 6.904, 4.836], [7.784, 6.621, 2.231], [8.852, 3.724, 9.168]]}}, "structure_relaxed_by_dft": {"cubic_cell_side_angstrom": 11.382, "positions_angstrom": {"K": [[8.65, 0.749, 7.542], [0.01, 3.027, 6.7], [0.969, 4.978, 9.72], [9.606, 8.535, 10.247], [9.149, 10.18, 2.835]], "O": [[1.125, 2.436, 2.134], [7.304, 6.141, 6.231], [11.303, 10.288, 5.1], [0.321, 5.655, 7.289], [8.143, 6.695, 0.637], [5.137, 2.218, 10.658], [8.317, 4.373, 7.651], [4.641, 0.047, 4.969], [4.206, 5.311, 5.094], [1.546, 0.434, 0.813], [8.481, 8.078, 5.16], [6.498, 5.698, 2.455], [11.135, 4.338, 3.339], [5.771, 4.639, 7.583], [5.093, 7.737, 8.164], [10.175, 3.021, 8.96], [4.938, 8.088, 11.303], [7.16, 6.915, 9.626], [10.349, 5.866, 5.255], [4.877, 9.137, 2.233], [1.063, 9.189, 2.925], [5.537, 10.515, 0.225], [3.301, 0.464, 10.194], [1.011, 9.874, 7.538], [4.413, 2.666, 5.516], [3.351, 7.515, 6.197], [3.221, 9.893, 0.616], [2.52, 10.021, 4.93], [1.775, 7.409, 1.364], [7.615, 2.88, 3.236], [9.723, 9.878, 7.271], [10.663, 0.677, 1.906], [7.328, 8.109, 2.672], [5.286, 7.78, 4.425], [2.617, 3.079, 10.051], [5.809, 1.033, 2.778], [2.225, 3.725, 4.216], [10.781, 8.381, 1.235], [6.584, 10.168, 3.937], [7.057, 1.142, 5.102], [11.379, 7.946, 6.119], [9.44, 6.895, 7.263], [9.053, 6.015, 2.985], [1.306, 10.07, 10.185], [7.028, 0.404, 10.146], [1.851, 4.926, 1.952], [2.96, 6.891, 3.561], [9.369, 2.374, 5.348], [7.456, 8.315, 7.462], [6.213, 5.043, 11.316], [8.697, 4.931, 10.215], [4.325, 1.916, 8.262], [5.306, 3.495, 1.935], [4.097, 9.902, 7.017], [7.089, 3.791, 5.577], [6.635, 9.51, 9.549], [2.649, 3.579, 6.779], [7.529, 2.752, 9.512], [2.755, 8.401, 8.732], [4.122, 5.875, 1.38], [7.236, 2.118, 0.766], [0.138, 6.936, 3.175], [1.363, 0.329, 3.307], [2.74, 0.832, 6.507], [0.228, 7.818, 9.15], [7.993, 9.982, 0.281]], "P": [[6.892, 10.402, 10.796], [10.845, 6.582, 6.566], [8.185, 7.434, 6.432], [0.517, 8.003, 2.096], [4.63, 9.283, 0.7], [0.712, 0.943, 2.006], [7.026, 4.663, 6.845]], "Si": [[11.084, 9.566, 6.604], [3.396, 3.943, 5.335], [6.012, 0.297, 4.216], [3.47, 10.889, 5.912], [6.03, 8.762, 3.372], [6.503, 8.076, 8.772], [5.485, 5.008, 1.389], [3.771, 8.385, 7.514], [1.239, 3.827, 2.945], [6.491, 2.391, 2.186], [2.323, 10.94, 11.051], [3.732, 2.036, 9.824], [10.47, 5.773, 3.657], [7.516, 5.853, 10.78], [1.181, 10.298, 4.112], [6.7, 1.971, 10.625], [3.578, 2.196, 6.892], [2.741, 6.261, 2.083], [7.924, 2.549, 4.819], [1.237, 8.979, 8.929], [3.97, 6.901, 4.842], [7.787, 6.631, 2.213], [8.802, 3.714, 9.118]]}}, "run_times": ["melt and quench on the learned potential PET-MAD-S 1.6 (with VASP's single points, to correct its pressure), 6 runs (98 to 101 atoms): 6,813 to 8,346 s each on 4 vCPUs (AMD EPYC).", "r²SCAN+rVV10 relaxation in VASP, 6 runs (98 to 101 atoms): 512 to 1,119 s each on 16 vCPUs (AMD EPYC, Intel Xeon).", "r²SCAN response to a field in VASP, 4 runs (99 to 101 atoms): 1,194 to 1,606 s each on 16 vCPUs (AMD EPYC).", "r²SCAN response to a field in VASP (again, by damped steps, as the Born charges had missed their sum rule), 2 runs (101 atoms): 2,763 to 2,822 s each on 16 vCPUs (AMD EPYC).", "r²SCAN+rVV10 force constants in VASP, 4 runs (99 to 101 atoms): 405 to 553 s each on 16 vCPUs (AMD EPYC, Intel Xeon).", "r²SCAN+rVV10 elastic constants in VASP, 6 runs (98 to 101 atoms): 790 to 1,320 s each on 16 vCPUs (AMD EPYC, Intel Xeon).", "HSE06 levels in VASP, 4 runs (99 to 101 atoms): 185 to 266 s each on 16 vCPUs (AMD EPYC, Intel Xeon).", "r²SCAN optical spectrum in VASP, 4 runs (99 to 101 atoms): 364 to 805 s each on 16 vCPUs (AMD EPYC, Intel Xeon)."]}